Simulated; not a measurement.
{"formula": "La2(SeO3)3", "space_group": "Pnma", "property": "point defect", "of": {"defect": "interstitial Li"}, "method": {"name": "HSE06 supercell at one k-point, with the atoms held where r²SCAN left them after a search in PBEsol, and corrected for its size", "program": "VASP 6.6.1, with our DFT code for the band gap and the permittivities, and pydefect 0.10.1 for the correction"}, "notes": ["Charges from +1 to −1 were calculated, in a supercell of 112 atoms whose images lie 11.1 Å apart. There, at one mean-value k-point, away from Γ, VASP relaxed seven defect structures with PBEsol, and then, with r²SCAN, the best at each charge that the defect held. A relaxation stops, often at its first step in the second functional, once it is predicted to gain under 4 meV more in the first or 8 meV in the second, and that gain is counted. One that runs out of steps may have up to 50 meV left. The size correction (after Kumagai and Oba) uses a static permittivity of 11.0 to 12.3 by axis.", "Only its likeliest places were calculated, so a lower one may have been missed. Only the nearest neighbours are listed, so longer bonds may be left out.", "The remaining notes are on the crystal's structure and ground state.", "The gap in r²SCAN is typically 20 to 30% too narrow, by our tests."], "caution": "Some of these results are doubtful; see the notes after them.", "structure": {"cell": {"a": 8.476, "b": 14.327, "c": 7.1}, "sites": [["La", "8d", 0.1987, 0.0639, 0.1813], ["Se", "4c", 0.4572, 0.25, 0.408], ["Se", "8d", 0.0478, 0.1245, 0.68], ["O", "4c", 0.1565, 0.25, 0.0682], ["O", "8d", 0.0572, 0.6557, 0.7618], ["O", "8d", 0.0745, 0.0403, 0.8508], ["O", "8d", 0.1149, 0.575, 0.413], ["O", "8d", 0.2004, 0.0974, 0.534]], "relaxed_in": "r²SCAN", "starting_structure": "a measured one from the Crystallography Open Database"}, "values": {"host_band_gap_eV": 5.05, "stable_charges": [1], "further_charges_may_be_stable": true, "transition_levels": []}, "ground_state": {"method": "r²SCAN", "program": "our DFT code", "energy_above_hull_meV_per_atom": 0, "magnetic_order": "none"}, "notes_on_the_results": {"notes": ["VASP then ran HSE06 on three of the defect's structures and on the perfect cell, with the atoms held. Those are the states that were stable in r²SCAN or might become so, and the hybrid hasn't tested any other charge. The valence-band top is the perfect cell's highest level, moved by r²SCAN's step from its k-point to the true top, and the gap of 5.1 eV is HSE06's by our DFT code.", "The study in r²SCAN has these doubts. A charge more negative than 0 would be unusual for this defect, and isn't counted. Whether a charge more negative than +1 is stable isn't known, since that turns on an energy that this method can't give. The hybrid ran only on its structures, so a level beside a charge of −1 isn't settled here either.", "As the Fermi level rises through the gap, the defect's charge seems to go from +1 to −1. (+1/−1) isn't settled, and came out 3.85 eV above the valence-band top and 1.20 eV below the conduction-band bottom. It takes more than one electron at once (negative U), and there the charge 0 lies 0.28 eV higher.", "Counting from the valence-band top, the study from r²SCAN's energies, in the same gap, has (+1/−1) at 3.74 eV. Not all of that study's levels are settled.", "At a charge of +1, it has 5 O at 1.85 to 2.21 Å, and 2 O atoms have moved 0.8 Å towards it. At a charge of −1, it has 3 O at 1.80 to 1.87 Å, and 5 O atoms have moved 0.8 to 1.0 Å off their sites.", "Much of the conduction-band bottom lies on La, whose 4f levels r²SCAN misplaces, so the defect's levels are less sure than usual. At a charge of −1 the defect has more electrons than its kind usually holds. The extra electrons may be trapped on the host's atoms beside it, and no run shows whether they would be lower if trapped far away.", "HSE06 often makes so wide a gap too narrow, by a few tenths of an eV or, in the widest, by over 2 eV, so levels may lie further from one edge or both than is given, and one just inside the true gap may be missed.", "The remaining notes are on the crystal's structure and ground state.", "Learned potentials relaxed some other structures of this formula and put them higher, and DFT didn't calculate them, so one may still be lower."], "on_the_method": {"known_error": "This sort of defect wasn't checked systematically, but donors' levels deeper than 0.1 eV were 0.3 eV from measured ones on average, and anion vacancies' 0.5 eV."}}, "run_times": {"this_property": ["Our DFT code, r²SCAN single point (56 atoms, 12 k-points): 23 s on 4 vCPUs (AMD EPYC).", "Our DFT code, HSE06 single point with band energies (56 atoms, 8 k-points, bands at 1 k-point): 6.2 min on 32 vCPUs (AMD EPYC).", "Our DFT code, r²SCAN single point with band energies (56 atoms, 24 k-points, bands at 4 k-points): 18 s on 16 vCPUs (AMD EPYC).", "Our DFT code, r²SCAN DFPT Γ-point phonons, permittivity and Born charges with their ground state (56 atoms, 12 k-points, further k-points of its own for the field's response): 3.9 min on 16 vCPUs (AMD EPYC).", "pydefect, finite-size charge corrections, 9 runs: 2 to 4 s each on 4 vCPUs, summing to 22 s.", "Its runs, timed or not, include those on the perfect crystal, and the semilocal search for the defect's structures."]}}